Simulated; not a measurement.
{"formula": "ErMoC2", "space_group": "Pnma", "property": "relaxed structure and formation energy", "method": {"name": "r²SCAN", "program": "our DFT code", "known_error": "On compounds of trivalent lanthanides with 4f in the core in our tests, it missed measured volumes by 1.5% and five formation enthalpies by 0.1 eV per atom on average. Its competing phases and elements may have used any of our builds. Put on one zero, their energies agreed within 0.13 meV per atom in nine of ten, but about one magnetic run in fifty ended in another state."}, "notes": ["A learned potential took the relaxation's first steps, and DFT finished it. No distortion of lower symmetry was looked for, except any that an order of spins or orbitals brings, so the crystal may be unstable against one.", "The hull is built from a list of measured and predicted phases of these elements, in the same method. Most of those were relaxed by a learned potential and then loosely by DFT, which in a few left the potential's cell as it was.", "The states at the Fermi level are averaged over about 0.1 eV.", "A label such as C1 counts that element's sites, in the structure's order.", "Our list of phases has no other structure of this formula, so none was compared.", "Er is calculated as trivalent, with its 4f electrons held in the core, so their moment and levels are left out. Its PAW file is pslibrary's, regenerated with an added f projector that was set by agreement with VASP.", "Holding 4f in the core leaves false steps in formation energy from one lanthanide to the next. The energy above the hull mostly cancels these steps. A frozen 4f shell overstates the lanthanides' contraction."], "structure": {"cell": {"a": 5.665, "b": 3.349, "c": 10.711}, "sites": [["Er", "4c", 0.087, 0.25, 0.1376], ["Mo", "4c", 0.3994, 0.25, 0.8898], ["C", "4c", 0.1575, 0.25, 0.7529], ["C", "4c", 0.2264, 0.25, 0.4847]], "relaxed_in": "r²SCAN", "before_relaxation": {"source": "a calculated one from the Materials Project", "space_group": "Pnma", "cell": {"a": 5.677, "b": 3.363, "c": 10.762}, "sites": [["Er", "4c", 0.0853, 0.25, 0.1375], ["Mo", "4c", 0.4012, 0.25, 0.8907], ["C", "4c", 0.1592, 0.25, 0.7531], ["C", "4c", 0.2276, 0.25, 0.4865]]}}, "values": {"formation_energy_eV_per_atom": -0.415, "energy_above_hull_meV_per_atom": 21, "band_gap_eV": 0.0, "states_at_fermi_level_per_eV_per_atom": 0.35, "unenhanced_sommerfeld_coefficient_mJ_per_K2_per_mol_of_atoms": 0.82, "density_g_per_cm3": 9.39, "volume_Å3_per_atom": 12.7, "magnetic_order_without_4f_moments": "none", "dimensions_of_bonding": 3, "is_polar": false, "nearest_neighbours_Å": {"Mo–C": 2.01, "Er–C": 2.43}, "neighbours": {"Er": "7 C at 2.43 to 2.57 Å, 7 Mo at 3.18 to 3.37 Å and 4 Er (2 at 3.35 and 2 at 3.53 Å)", "Mo": "5 C at 2.01 to 2.29 Å, 4 Mo (2 at 3.11 and 2 at 3.35 Å) and 7 Er at 3.18 to 3.37 Å [MoC₅ trigonal bipyramid]", "C1": "2 Mo at 2.01 and 2.12 Å (179° apart) and 4 Er (2 at 2.47 and 2 at 2.53 Å)", "C2": "3 Mo (2 at 2.08 and 1 at 2.29 Å) and 3 Er (1 at 2.43 and 2 at 2.57 Å)"}, "lowest_mixture_of_other_formulas": [{"formula": "Er2Mo2C3", "space_group": "C2/m", "share_of_atoms": 0.875, "formation_energy_eV_per_atom": -0.498, "structure_is_from": "the Materials Project"}, {"formula": "C", "share_of_atoms": 0.125}], "energy_above_that_mixture_meV_per_atom": 21}, "notes_on_the_results": {"notes": ["Through its 7 C, Er shares faces with 2 Er, edges with 4 Er and 7 Mo, and corners with 4 Er and 3 Mo. Through its 5 C, Mo shares edges with 7 Er and 2 Mo, and corners with 3 Er and 4 Mo (Mo–C–Mo 107 to 179°).", "The formation energy is relative to hcp Er (taken without spin, though weak 5d moments would lower that metal by about 20 meV per atom in r²SCAN with 4f frozen), bcc Mo and graphite.", "The relaxed crystal is itself among the listed phases, one from the Materials Project, and the Materials Project or the COD lists a sample in its space group.", "No lower state came from starting with parallel or opposed spins."]}, "run_times": {"relaxation_and_ground_state": ["The learned potential PET-OMat, first guess at the structure, which DFT may not use (16 atoms): 10 s on 4 vCPUs (AMD EPYC).", "Our DFT code, r²SCAN single point, 2 runs (16 atoms): 12 s (160 k-points, light settings) and 19 s (60 k-points, spin-polarised) on 4 vCPUs (AMD EPYC).", "Our DFT code, r²SCAN single point, 9 runs: from 8 s (16 atoms, 160 k-points, spin-polarised, light settings) to 22 s (32 atoms, 80 k-points, spin-polarised, light settings) on 16 vCPUs (AMD EPYC), summing to 2.0 min.", "Our DFT code, r²SCAN relaxation (16 atoms, 210 k-points, 5 steps): 13 s on 16 vCPUs (AMD EPYC).", "Our DFT code, r²SCAN single point with band energies (16 atoms, 240 k-points, bands at 193 k-points): 15 s on 16 vCPUs (AMD EPYC).", "Together these used 42 vCPU-minutes."]}}